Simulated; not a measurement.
{"formula": "NpAgSb2", "space_group": "P4/nmm", "property": "Mössbauer parameters", "of": {"nucleus": "121Sb"}, "method": {"name": "r²SCAN", "program": "dft", "known_error": "In our tests its isomer shifts missed 16 measured ones by 0.5 mm/s on average, and its quadrupole couplings missed 83 measured ones of various elements, three of them Sb's, by 10% in the median."}, "notes": ["The parameters are for atoms at rest. Velocities are for the γ ray of 37.13 keV. The coupling is eQVzz, for the ground level's tabulated quadrupole moment Q of −543 mb (Stone, IAEA, INDC(NDS)-0833, 2021). A site's number counts its element's sites in the structure's order.", "The hyperfine field rests on the calculated magnetic order, leaves out its orbital and dipolar parts, and isn't given as a value. At Sb in Pd₂MnSb it was 15% too large (Phys. Rev. C 13, OSTI 7362589).", "The isomer shift is against InSb, from the density at the nucleus by a straight line that is fitted to the measured shifts of 16 sites. In our tests that line put InSb itself at +0.47 mm/s, and not at zero. How well it ranks similar crystals hasn't been tested.", "Spin–orbit coupling is left out, which can move the gradients at and beside Np and Sb. In our tests it moved some heavy elements' by next to nothing, and Bi's in Bi₂Se₃ by over half.", "The gradients are those of the magnetic state, whose order, uneven filling of the orbitals or slight distortion can give a site a gradient or an asymmetry that the structure's symmetry forbids.", "The remaining notes are on the crystal's structure and ground state.", "A partly filled 5f shell has several states in r²SCAN, and a calculation can end in one that is up to 0.1 eV per atom above the lowest, with another gap and another ranking of the magnetic orders. In our tests, r²SCAN's volumes for metals with moments on uranium, plutonium or americium ran from 6% too small to 15% too large.", "The ground state's moments on neptunium are the spins alone, without the orbital moments that spin–orbit coupling brings. The real moments on neptunium, and their order, may be quite different, and in many such metals they vanish.", "DFT can miss strong correlation in the 5f bands of neptunium, so the real states at the Fermi level may be quite different.", "r²SCAN can give a metal moments that are too large, or that the real one lacks, and can choose the wrong order."], "caution": "The crystal's structure or ground state is in some doubt; see the notes after the results.", "values": {"sites": {"Sb1": {"isomer_shift_mm_per_s": -0.93, "quadrupole_coupling_mm_per_s": 17.54, "Vzz_1e21_V_per_m2": -40.0, "asymmetry": 0.04, "Vzz_axis": "along c", "contact_hyperfine_field_T": null}, "Sb2": {"isomer_shift_mm_per_s": 0.96, "quadrupole_coupling_mm_per_s": -6.68, "Vzz_1e21_V_per_m2": 15.2, "asymmetry": 0.31, "Vzz_axis": "along c", "contact_hyperfine_field_T": null}}, "mean_isomer_shift_mm_per_s": 0.01}, "structure": {"origin_choice": 2, "cell": {"a": 4.346, "c": 10.728}, "sites": [["Np", "2c", 0.25, 0.25, 0.2655], ["Ag", "2a", 0.75, 0.25, 0], ["Sb", "2b", 0.75, 0.25, 0.5], ["Sb", "2c", 0.25, 0.25, 0.8226]], "relaxed_in": "r²SCAN", "starting_structure": "a calculated one from the Open Quantum Materials Database"}, "ground_state": {"method": "r²SCAN", "program": "dft", "energy_above_hull_meV_per_atom": 0, "magnetic_order": "antiferromagnetic", "kind_of_order_is_decided_in_this_method": false}, "notes_on_the_results": {"notes": ["At Sb1 the calculation gives a contact hyperfine field of size 17.1 T.", "At Sb2 the calculation gives a contact hyperfine field of size 17.6 T.", "By Löwdin's projections, Sb1's valence shell holds 1.62 s and 3.31 p electrons, of which the p orbital along the axis of Vzz holds 1.35 electrons, and the two across it 0.98 each on average; Sb2's valence shell holds 1.55 s and 3.83 p electrons, of which the p orbital along the axis of Vzz holds 1.25 electrons, and the two across it 1.29 each on average. These counts move charge from anions to cations, so they compare only between sites with like neighbours, and to about 0.03 electron. In our tests such counts followed large changes of a gradient, but not always those of about 10%. In a few test crystals an s electron was worth about −19 mm/s of shift, and a p electron +1.", "The remaining notes are on the crystal's structure and ground state.", "The magnetic order is undecided, since the lowest states are too close to rank with confidence.", "A distortion to a lower symmetry shifts atoms by up to 0.03 Å, which is averaged out in the structure that is given."]}, "run_times": {"this_property": ["r²SCAN single point with electric field gradients, 2 runs (16 atoms, spin-polarised): 2.0 min (216 k-points) and 7.0 min (480 k-points) on 16 vCPUs.", "r²SCAN single point (16 atoms, 216 k-points, spin-polarised): 6.7 min on 16 vCPUs (Intel Xeon).", "Together these used 4.2 vCPU-hours."]}}